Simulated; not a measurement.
{"formula": "TlMnHfS3", "space_group": "Cmcm", "property": "electric field gradients and quadrupole couplings", "method": {"name": "r²SCAN", "program": "dft", "known_error": "In our tests on 74 crystals, none a known magnet or with a U, 83 quadrupole couplings lay typically 10% from the measured ones, but small ones can be far off, and in four salts with nearly degenerate d orbitals Fe's Mössbauer splittings were mostly 1.6 to 3 times too large."}, "notes": ["The gradients are for atoms at rest. Vzz is the tensor's principal value of largest size. A coupling is the size of eQVzz/h, for the isotope's tabulated quadrupole moment Q (Stone, IAEA, INDC(NDS)-0833, 2021). A site's number counts its element's sites in the structure's order.", "Spin–orbit coupling is left out, which can move the gradients at and beside Tl and Hf. In our tests it moved some heavy elements' by next to nothing, and Bi's in Bi₂Se₃ by over half.", "We haven't compared a gradient at Tl with measurement, so the known error doesn't cover it.", "The gradients are those of the magnetic state, whose order, uneven filling of the orbitals or slight distortion can give a site a gradient or an asymmetry that the structure's symmetry forbids. Where it makes a site's atoms differ, the largest is given. An NQR line leaves out the hyperfine field of that order, which would split it.", "The remaining notes are on the crystal's structure and ground state.", "Without a U, r²SCAN can turn an insulating sulfide or selenide with moments into a metal, as r²SCAN did GaV₄S₈ in our tests, though most such metals had no gap in HSE06 either.", "r²SCAN can give a metal moments that are too large, or that the real one lacks, and can choose the wrong order."], "caution": "Some of these results are doubtful; see the notes after them.", "structure": {"cell": {"a": 3.738, "b": 14.245, "c": 9.927}, "sites": [["Tl", "4c", 0, 0.2619, 0.25], ["Mn", "4c", 0, 0.5508, 0.25], ["Hf", "4a", 0, 0, 0], ["S", "4c", 0, 0.9467, 0.25], ["S", "8f", 0, 0.3771, 0.5392]], "relaxed_in": "r²SCAN", "starting_structure": "a calculated one from the Open Quantum Materials Database"}, "values": {"sites": {"Tl": {"Vzz_1e21_V_per_m2": -5.28, "asymmetry": 0.11}, "Mn": {"Vzz_1e21_V_per_m2": -5.14, "asymmetry": 0.12, "Vzz_axis": "along c", "isotope": "55Mn", "quadrupole_coupling_size_MHz": 41.0, "highest_NQR_line_MHz": 12.3}, "Hf": {"Vzz_1e21_V_per_m2": 4.23, "asymmetry": 0.93, "isotope": "177Hf", "quadrupole_coupling_size_MHz": 345, "highest_NQR_line_MHz": 67.1}, "S1": {"Vzz_1e21_V_per_m2": 0.88, "asymmetry": 0.65, "isotope": "33S", "quadrupole_coupling_size_MHz": 1.48, "highest_NQR_line_MHz": 0.789}, "S2": {"Vzz_1e21_V_per_m2": 1.19, "asymmetry": 0.3, "isotope": "33S", "quadrupole_coupling_size_MHz": 1.99, "highest_NQR_line_MHz": 1.01}}}, "ground_state": {"method": "r²SCAN", "program": "dft", "energy_above_hull_meV_per_atom": 70, "magnetic_order": "antiferromagnetic", "kind_of_order_is_decided_in_this_method": false}, "notes_on_the_results": {"notes": ["By Löwdin's projections, Mn's d orbitals hold 5.58 electrons, and dxy + dx²−y² − (dxz + dyz)/2 − dz² is −0.12, with z along the axis of Vzz. These counts move charge from anions to cations, so they compare only between sites with like neighbours, and to about 0.03 electron. A positive imbalance makes Vzz more positive, but uneven p orbitals, which aren't counted, often outweigh it.", "At Tl, Hf, S1 and S2, a coarser mesh of k-points may change the gradient by up to a quarter, or by 0.04 × 10²¹ V/m² where it is small.", "Where the asymmetry is near 1, Vzz's sign and axis say little.", "The remaining notes are on the crystal's structure and ground state.", "The magnetic order is undecided, since the lowest states are too close to rank with confidence."]}, "run_times": {"this_property": ["r²SCAN single point with electric field gradients, 2 runs (24 atoms, spin-polarised): 55 s (192 k-points) and 91 s (390 k-points) on 16 vCPUs (Intel Xeon).", "r²SCAN single point (24 atoms, 216 k-points, spin-polarised): 36 s on 16 vCPUs (AMD EPYC).", "Together these used 49 vCPU-minutes."]}}